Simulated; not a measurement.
{"step": "CH3Cl* → CH3* + Cl*", "face": "MnP-type RhSi(011)", "about": "Part of a network of reactions for the thermal atomic layer deposition of RhSi on itself. The slab was cut from the crystal at rev-vdW-DF2's lattice (a = 5.570, b = 3.107, c = 6.393 Å), and is 7.0 Å thick, with its lowest 50% of atoms held and Si outermost. In rev-vdW-DF2 it had the lowest surface energy of 38 endings of 9 low-index faces that aren't polar, each in its smallest cell, at chemical potentials midway between those of the film's equilibria with its two neighbouring solids. In rev-vdW-DF2's tests of this slab with Cl, CO and an adatom, a finer k-mesh than the energies' moved an energy of adsorption by up to 0.02 eV (1.2%), and more held layers by 0.05 eV (3.8%), where the percentages are of those energies' mean size. The film is taken to be this form of the crystal, though it may grow in another, or be amorphous.", "method": "Plane-wave PAW DFT in our DFT code. rev-vdW-DF2 made the structures and vibrations, from starts that learned potentials proposed, and r²SCAN+rVV10, optB88-vdW and RPBE are single points on those structures. optB88-vdW is close kin to rev-vdW-DF2, so their agreement shows little, and RPBE has no dispersion, so it binds large fragments too weakly. A star marks what is adsorbed. Each fragment is alone in its cell on a clean face, where a film that grows is crowded and rough. Energies are electronic, with no zero-point energy unless they say so. The slab is Rh48Si48, with its lowest 48 atoms held, in a cell of 1.58 nm² by 25 Å, with a dipole correction. Its k-mesh is 2×2 shifted for structures and 2×2 shifted for energies, which are extrapolated from a Gaussian smearing of 0.2 eV. Each energy had a search for lower electronic states. rev-vdW-DF2's also tested for a magnet, and the other methods have spin only where it found one. Wavenumbers are with the slab held still, so by the reduced mass the stretch of a bond to one of its atoms is too low, by up to about half where that atom is much the lighter. Reactants and products are each at their lowest found, and apart, from runs that aren't among those timed here. Free molecules and solids were relaxed in rev-vdW-DF2 too, in cells and meshes of their own, and each method has one cutoff for them and the slab. Atoms count as bonded within 1.22 times the sum of their covalent radii plus 0.1 Å, and hollows of different stacking aren't told apart.", "search": "The learned potential PET-MAD began 18 scans and 40 guesses with the bonds half made, and refined the lowest, which it also tried at 24 other places. Another learned potential climbed from 32 copies of the lowest tops. DFT tried 4 of the lowest paths, and a lower one may exist. Moves between sites and conformers are taken to be faster than the step. One calculator jumped between all these structures, which is the likely cause of any warning on its trajectory's energy.", "known_errors": ["Against 15 barriers of small molecules on Ru, Rh, Ir and NiAl, derived from measurements (three are those of functionals that match molecular beams, one of them RPBE), the mean absolute error was 0.41 eV (46% of the mean size) in rev-vdW-DF2, 0.50 (55%) in r²SCAN+rVV10, 0.35 (39%) in optB88-vdW and 0.16 (18%) in RPBE. On average rev-vdW-DF2 put the 7 from the gas 0.56 eV (77%) too low, the 5 splittings on the surface 0.29 eV (31%) too low and the 3 recombinations 0.28 eV (22%) too high. In rev-vdW-DF2, 29 differences between them of over 0.2 eV (0.87 on average) were 58% off, and 86% had the right sign. So rev-vdW-DF2 missed our pass mark (0.2 eV and 25%, with differences under 50% off and 85% right in sign). RPBE met it. Trends between faces are barely tested. No measured case had a halogen, a precursor or a large ligand, or was on Mo or a silicide.", "A random 162 steps were searched again on PET-MAD alone, about three times as hard and from another seed. In rev-vdW-DF2 its top was over 0.1 eV lower (about 14% of a typical barrier) in 24, and that much higher in 11. Only 10 of the lower ones were converged saddles that lead to the products, and those were at most 0.5 eV lower.", "As a test of the program alone, VASP made r²SCAN+rVV10 single points on the same structures for 1099 steps of smaller fragments without spin. Its barriers differed from our DFT code's by a mean 0.004 eV (0.6% of their mean size), and by at most 0.03."], "outcome": "The top is a saddle that was converged on DFT's forces, with a negative curvature along its mode. DFT relaxations from its two sides gave the structures before and after it. Those could stop at 0.05 eV/Å, so either may be a shelf and no true minimum.", "top_above_the_reactants_eV": {"rev-vdW-DF2": 0.67, "r²SCAN+rVV10": 0.71, "optB88-vdW": 0.64, "RPBE": 0.85, "range": "0.21 eV, 29% of their mean size (0.07 eV without RPBE)"}, "top_above_the_free_molecule_eV": {"rev-vdW-DF2": 0.23, "r²SCAN+rVV10": 0.21, "optB88-vdW": 0.17, "RPBE": 0.92, "range": "0.75 eV, 196% of their mean size (0.06 eV without RPBE)", "signs": "agree"}, "reaction_energy_eV": {"rev-vdW-DF2": -1.94, "r²SCAN+rVV10": -2.14, "optB88-vdW": -2.0, "RPBE": -1.98, "range": "0.20 eV, 10% of their mean size (0.20 eV without RPBE)", "signs": "agree"}, "rates": {"about": "By transition-state theory, at kT/h over the highest in free energy of the top and the two sides, with no tunnelling, diffusion or count of equivalent paths. Where two fragments meet, a constant is per site, and is to be multiplied by both coverages. The adsorbate's atoms vibrate harmonically on a rigid slab, with imaginary modes and those under 50 cm⁻¹ raised to that, which understates the entropy of what is loosely bound.", "°C": [200, 300, 400], "forward": {"rev-vdW-DF2_zero_point_change_to_the_top_eV": -0.07, "rev-vdW-DF2_prefactor_over_the_top_at_300_°C_per_s": "8.4e+11", "log10_rate_constant_per_s": {"rev-vdW-DF2": [5.5, 6.7, 7.5], "r²SCAN+rVV10": [5.1, 6.3, 7.2], "optB88-vdW": [5.8, 6.9, 7.7], "RPBE": [3.6, 5.1, 6.1], "range": [2.2, 1.8, 1.6], "range_without_RPBE": [0.7, 0.6, 0.5]}}, "backward": {"rev-vdW-DF2_zero_point_change_to_the_top_eV": -0.03, "rev-vdW-DF2_prefactor_over_the_top_at_300_°C_per_s": "5.3e+12", "log10_rate_constant_per_s": {"rev-vdW-DF2": [-14.8, -9.9, -6.5], "r²SCAN+rVV10": [-17.4, -12.1, -8.4], "optB88-vdW": [-15.1, -10.2, -6.8], "RPBE": [-17.2, -11.9, -8.2], "range": [2.6, 2.2, 1.9], "range_without_RPBE": [2.6, 2.2, 1.9]}}, "from_the_gas": {"about": "Of an ideal gas that is trapped at every collision, and then either leaves or takes this step, on 15 sites a nm².", "collisions_per_site_and_s_at_10_Pa": [11000.0, 10000.0, 9500.0], "log10_chance_per_collision": {"rev-vdW-DF2": [-5.1, -4.5, -4.1], "r²SCAN+rVV10": [-4.8, -4.3, -3.9], "optB88-vdW": [-4.4, -4.0, -3.6], "RPBE": [-12.4, -10.6, -9.2], "range": [8.0, 6.6, 5.6], "range_without_RPBE": [0.7, 0.5, 0.5]}}}, "in_rev-vdW-DF2": {"apart": {"CH3Cl*": "Cl to 1 Si", "CH3*": "C to 1 Si", "Cl*": "Cl to 1 Si"}, "along_the_path": {"before": {"eV_against_the_top_on_the_structures_mesh": -0.66, "parting_C1–Cl5_Å": 1.81, "bonded": "Cl to 1 Si"}, "top": {"eV_against_the_top_on_the_structures_mesh": 0.0, "parting_C1–Cl5_Å": 2.33, "bonded": "Cl to 1 Si"}, "after": {"eV_against_the_top_on_the_structures_mesh": -2.61, "parting_C1–Cl5_Å": 5.49, "bonded": "C to 1 Si; Cl to 1 Si"}}, "at_the_top": {"bonds_to_the_slab_Å": {"Cl5–Si(s)": [2.24]}, "own_bonds_Å": {"C1–H2": 1.09, "C1–H3": 1.09, "C1–H4": 1.09}, "bader_charge_e": -0.34, "bader_charges_e": {"C1": -0.07, "H2": 0.09, "H3": 0.1, "H4": 0.07, "Cl5": -0.53}, "work_function_eV": {"clean": 4.84, "with_it": 4.66}, "largest_move_of_a_slab_atom_Å": 0.16, "wavenumbers_cm-1": "368i 61 79 95 160 202 222 652 764 929 1336 1364 2971 3151 3191", "structure_Å": "C1 0.00 0.00 2.10; H2 -0.23 -0.88 1.51; H3 0.06 0.98 1.63; H4 0.48 -0.15 3.07; Cl5 -2.29 0.32 2.35; Si(s) -2.74 0.50 0.16"}}, "notes": ["No barrier was sought between the gas and its adsorbed state."], "run_times": ["a search for a fragment's poses with the learned potential PET-MAD (101 atoms): 295 s on 16 vCPUs (AMD EPYC).", "a search for a step's saddles with the learned potential PET-MAD (101 atoms): 636 s on 16 vCPUs (AMD EPYC).", "rev-vdW-DF2 search for a saddle and its ends in our DFT code, with the learned potential PET-MAD choosing the steps, 2 runs (101 atoms): 790 to 2,152 s each on 16 vCPUs (AMD EPYC, Intel Xeon).", "rev-vdW-DF2 relaxation of a slab in our DFT code (96 atoms): 34 s on 16 vCPUs (AMD EPYC).", "rev-vdW-DF2 single point on a slab in our DFT code, with a search for lower electronic states, 3 runs (96 to 101 atoms): 30 to 785 s each on 16 vCPUs (AMD EPYC, Intel Xeon).", "r²SCAN+rVV10 single point on a slab in our DFT code, with a search for lower electronic states, 2 runs (96 to 101 atoms): 138 to 444 s each on 16 vCPUs (AMD EPYC, Intel Xeon).", "optB88-vdW single point on a slab in our DFT code, with a search for lower electronic states, 2 runs (96 to 101 atoms): 26 to 47 s each on 16 vCPUs (AMD EPYC).", "RPBE single point on a slab in our DFT code, with a search for lower electronic states, 2 runs (96 to 101 atoms): 19 to 34 s each on 16 vCPUs (AMD EPYC).", "searches for saddles and their ends with a learned potential, and not DFT (101 atoms): 33 s on one shared H100.", "rev-vdW-DF2 force constants of an adsorbate by finite differences in our DFT code (101 atoms): 633 s on 16 vCPUs (AMD EPYC)."]}